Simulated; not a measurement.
{"formula": "Zr3Co2Au3", "space_group": "P-62m", "property": "electric field gradients and quadrupole couplings", "method": {"name": "r²SCAN", "program": "dft", "known_error": "These runs use the DFT code's usual PAW data, as the ground state did."}, "notes": ["The gradients are for atoms at rest. Vzz is the tensor's principal value of largest size. A coupling is the size of eQVzz/h, for the isotope's tabulated quadrupole moment Q (Stone, IAEA, INDC(NDS)-0833, 2021).", "Spin–orbit coupling is left out, which can move the gradients at and beside Au. In our tests it moved some heavy elements' by next to nothing, and Bi's in Bi₂Se₃ by over half.", "The gradients are those of the magnetic state, whose order, uneven filling of the orbitals or slight distortion can give a site a gradient or an asymmetry that the structure's symmetry forbids. Where it makes a site's atoms differ, the largest is given. An NQR line leaves out the hyperfine field of that order, which would split it.", "The remaining notes are on the crystal's structure and ground state.", "r²SCAN puts the magnetic metals Cr, Fe and Co too low in energy beside many of their compounds, so one that has been made can seem unstable, most of all where that element is among its competing phases.", "r²SCAN can give a metal moments that are too large, or that the real one lacks, and can choose the wrong order."], "caution": "Some of these results are doubtful; see the notes after them.", "values": {"sites": {"Zr": {"Vzz_1e21_V_per_m2": 4.55, "asymmetry": 0.07, "isotope": "91Zr", "quadrupole_coupling_size_MHz": 19.4, "highest_NQR_line_MHz": 5.8}, "Co": {"Vzz_1e21_V_per_m2": 7.39, "asymmetry": 0.0, "isotope": "59Co", "quadrupole_coupling_size_MHz": 75.0, "highest_NQR_line_MHz": 16.1}, "Au": {"Vzz_1e21_V_per_m2": 32.6, "asymmetry": 0.23, "Vzz_axis": "along c", "isotope": "197Au", "quadrupole_coupling_size_MHz": 431, "highest_NQR_line_MHz": 217}}}, "structure": {"cell": {"a": 7.027, "c": 3.236}, "sites": [["Zr", "3f", 0.4175, 0, 0], ["Co", "2d", "1/3", "2/3", 0.5], ["Au", "3g", 0.7656, 0, 0.5]], "relaxed_in": "r²SCAN", "starting_structure": "a guess, made by putting other elements into a known structure and scaling its cell"}, "ground_state": {"method": "r²SCAN", "program": "dft", "energy_above_hull_meV_per_atom": 22, "magnetic_order": "antiferromagnetic"}, "notes_on_the_results": {"notes": ["By Löwdin's projections in the DFT code, Au's d orbitals hold 9.58 electrons, and dxy + dx²−y² − (dxz + dyz)/2 − dz² is −0.04, with z along the axis of Vzz. These counts move charge from anions to cations, so they compare only between sites with like neighbours, and to about 0.03 electron. A positive imbalance makes Vzz more positive, but uneven p orbitals, which aren't counted, often outweigh it.", "The gradient at Au is less sure than the known error says. Those of linear gold(I) were 11 to 38% too small, and those of square-planar gold(III) up to 1.9 mm/s off, most of all where the measured one is near zero.", "At Zr and Co, a coarser mesh of k-points may change the gradient by up to a quarter, or by 0.04 × 10²¹ V/m² where it is small."]}, "run_times": {"this_property": ["r²SCAN single point with electric field gradients (8 atoms, 3,600 k-points, spin-polarised): 2.0 min on 16 vCPUs (Intel Xeon).", "r²SCAN single point with electric field gradients on a coarser k-mesh as a check (8 atoms, 1,620 k-points, spin-polarised): 3.2 min on 4 vCPUs (Intel Xeon).", "r²SCAN single point (8 atoms, 735 k-points, spin-polarised): 51 s on 16 vCPUs (AMD EPYC).", "Together these used 58 vCPU-minutes."]}}